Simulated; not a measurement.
{"formula": "La4FeSb2Se10", "space_group": "Pbcm", "property": "a calculation that gave no result", "of": "relaxed structure and ground state", "method": {"name": "MS2", "program": "VASP 6.6.1", "in_general": "The crystal is relaxed with density functional theory in VASP, a plane-wave PAW code, using MS2, a meta-GGA functional, with spin. DFT starts from a learned potential's guess (PET-MAD or PET-OMat) where that lies near the starting structure, and from the starting structure too where the guess goes far. A few collinear magnetic orders are tried wherever a moment survives, and the relaxation keeps the starting symmetry unless such an order lowers it. All this is at 0 K, for perfectly ordered crystals, without zero-point energy, spin–orbit coupling, a Hubbard U or long-range dispersion forces. VASP gives the energies, forces and stresses, and our own optimiser moves the atoms and the cell, with the stress corrected for the finite cutoff. In our tests, runs on one structure settled in states up to 0.17 eV per atom apart, and volumes were up to 8% too small."}, "notes": ["Its times may leave out other runs that it had begun."], "structure": {"relaxed_in": null, "starting_structure": "a measured one from the Crystallography Open Database", "before_relaxation": {"space_group": "Pbcm", "cell": {"a": 15.596, "b": 7.869, "c": 13.96}, "sites": [["La", "4c", 0.1208, 0.25, 0], ["La", "4c", 0.6236, 0.25, 0], ["La", "4d", 0.188, 0.6262, 0.25], ["La", "4d", 0.4354, 0.371, 0.25], ["Fe", "4c", 0.3764, 0.25, 0], ["Sb", "4d", 0.034, 0.9507, 0.25], ["Sb", "4d", 0.2842, 0.0493, 0.25], ["Se", "4d", 0.1292, 0.2439, 0.25], ["Se", "4d", 0.3706, 0.7579, 0.25], ["Se", "8e", 0.0444, 0.5813, 0.1029], ["Se", "8e", 0.207, 0.5836, 0.6026], ["Se", "8e", 0.2885, 0.0756, 0.6027], ["Se", "8e", 0.4652, 0.0824, 0.1061]]}}, "notes_on_the_results": {"notes": ["VASP ran short of memory."]}, "run_times": {"this_calculation": ["The learned potential PET-OMat, first guess at the structure, which DFT may not use (68 atoms): 9 s on 4 vCPUs (AMD EPYC).", "VASP, MS2 single point (68 atoms, 4 k-points, spin-polarised, light settings): 5.8 h on 16 vCPUs (AMD EPYC).", "The learned potential PET-OMat, finite-difference Hessian to precondition DFT's relaxation (68 atoms): 23 s on 4 vCPUs (AMD EPYC).", "VASP, MS2 relaxation, out of memory, 2 runs (68 atoms, 16 k-points, spin-polarised): 38 to 39 min each on 32 vCPUs (Intel Xeon).", "VASP, check of an input that wasn't run, unfinished: 2 s on 32 vCPUs (Intel Xeon).", "Together these used 134 vCPU-hours."]}}